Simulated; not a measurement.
{"step": "SiH3CH3* → CH3* + SiH3*", "covered_by": "I*, 8 in the cell, or 5.2 a nm²", "face": "NbSi₂(10-12)", "about": "Part of a network of reactions for the thermal atomic layer deposition of NbSi2 on itself. The slab was cut from the crystal at rev-vdW-DF2's lattice (a = 4.810, c = 6.607 Å), and is 7.6 Å thick, with its lowest 52% of atoms held and Si outermost. In rev-vdW-DF2 it had the lowest surface energy, by only 1 to 3%, of 24 endings of 6 low-index faces that aren't polar, each in its smallest cell, at chemical potentials midway between those of the film's equilibria with its two neighbouring solids. In rev-vdW-DF2's tests of this slab with Cl, CO and an adatom, a finer k-mesh than the energies' moved an energy of adsorption by up to 0.006 eV (0.5%), a wider cell (where the site was the same) by 0.01 eV (1.0%), and more held layers by 0.03 eV (2.5%), where the percentages are of those energies' mean size.", "method": "Plane-wave PAW DFT in our DFT code. rev-vdW-DF2 made the structures and vibrations, from starts that learned potentials proposed, and r²SCAN+rVV10, optB88-vdW and RPBE are single points on those structures. optB88-vdW is close kin to rev-vdW-DF2, so their agreement shows little. RPBE has no dispersion, so it binds large fragments too weakly, to the slab and to each other. A star marks what is adsorbed. Energies are electronic, with no zero-point energy unless they say so. PET-MAD ran with D3 dispersion. The slab is Nb27Si60, with its lowest 45 atoms held, in a cell of 1.53 nm² by 25 Å, with a dipole correction. Its k-mesh is 2×2 shifted for structures and 3×3 shifted for energies, which are extrapolated from a Gaussian smearing of 0.2 eV. Each energy had a search for lower electronic states. rev-vdW-DF2's also tested for a magnet, and the other methods have spin only where it found one. In a bond or a structure the slab's atoms are marked (s) and the layer's (l), and z is from the slab's highest atom under the layer alone. Atoms count as bonded within 1.22 times the sum of their covalent radii plus 0.1 Å, and hollows of different stacking aren't told apart. Wavenumbers are with the slab held still, so by the reduced mass the stretch of a bond to one of its atoms is too low, by up to about half where that atom is much the lighter. The layer is held still too, so the stretch of a heavy atom's bond to one of its light atoms can be several times too low. The layer's copies are spectators, and whatever the equation names is added to them. Every structure has that same count, which stay whole on the slab but are arranged anew, and its energy is taken against the layer alone, as its own search arranged it, which needn't be the lowest way. What is added can squeeze the spectators into the rest of a small cell, which can cost more than on a wide face at this coverage. Only a metal atom that is added, bare or in a complex, may bond to spectators, and not if one of its ligands is their like. Any other bond to one counts as another species, and so as another step. Whether such a layer would form, or last at a process's temperature, isn't tested here. Each reactant and product is at its lowest found, in a cell of its own with the whole layer. But SiH3CH3* was sought by landing the free molecule, so a lower form may lie behind a barrier. A path may pass through such a form, and the values still count from the given one.", "the_layer_alone_in_rev-vdW-DF2": {"copies_by_their_bonds": {"I to 1 Nb and 1 Si": 6, "I to 1 Si": 2}}, "search": "The learned potential PET-MAD began 18 scans and 40 guesses with the bonds half made, tried tops in 112 further arrangements of the spectators, and refined the lowest. A further search put DFT's top on the clean face among the spectators. DFT tried only the lowest few paths, and a lower one may exist. Moves between sites, of the spectators too, are taken to be faster than the step.", "known_errors": ["Against 15 barriers of small molecules on Ru, Rh, Ir and NiAl, derived from measurements (three are those of functionals that match molecular beams, one of them RPBE), the mean absolute error was 0.41 eV (46% of the mean size) in rev-vdW-DF2, 0.50 (55%) in r²SCAN+rVV10, 0.35 (39%) in optB88-vdW and 0.16 (18%) in RPBE. On average rev-vdW-DF2 put the 7 from the gas 0.56 eV (77%) too low, the 5 splittings on the surface 0.29 eV (31%) too low and the 3 recombinations 0.28 eV (22%) too high. In rev-vdW-DF2, 29 differences between them of over 0.2 eV (0.87 on average) were 58% off, and 86% had the right sign. So rev-vdW-DF2 missed our pass mark (0.2 eV and 25%, with differences under 50% off and 85% right in sign). RPBE met it. Trends between faces are barely tested. No measured case had a halogen, a precursor or a large ligand, or was on Mo or a silicide.", "That check is of clean faces. Among spectators only two values were checked, water's binding among O on Ru and CO's barrier to burning among O on Rh (with 0.44 of a layer, against the measured 0.5), and the mean absolute error was 0.18 eV (20% of the mean size) in rev-vdW-DF2, 0.33 (37%) in r²SCAN+rVV10, 0.18 (21%) in optB88-vdW and 0.27 (30%) in RPBE. These are too few for a pass.", "A lower arrangement may exist. A fragment that is no step's reactant has seldom had such a start.", "Of 161 random states and tops on covered faces, a search twice as long from another seed found one lower by over 0.1 eV for 29 (18%), by 1.12 eV at most, and only a higher one for 25. It found one for 1 of the 2 that had none.", "In 14 random cases with no spin in the narrower cells, VASP's r²SCAN+rVV10 gave the saddles' heights over their two ends within 0.008 eV of this program's on average (1.0% of their mean size), and 0.04 eV at worst."], "outcome": "The top is a saddle that was converged on DFT's forces, with a negative curvature along its mode. DFT relaxations from its two sides gave the structures before and after it. Those could stop at 0.05 eV/Å, so either may be a shelf and no true minimum.", "top_above_the_reactants_eV": {"covered": {"rev-vdW-DF2": 1.86, "r²SCAN+rVV10": 1.93, "optB88-vdW": 2.18, "RPBE": 2.28, "range": "0.42 eV, 20% of their mean size (0.32 eV without RPBE)"}, "clean": {"rev-vdW-DF2": 1.22, "r²SCAN+rVV10": 1.28, "optB88-vdW": 1.29, "RPBE": 1.31}}, "top_above_the_free_molecule_eV": {"covered": {"rev-vdW-DF2": 1.44, "r²SCAN+rVV10": 1.52, "optB88-vdW": 1.66, "RPBE": 2.54, "range": "1.10 eV, 61% of their mean size (0.22 eV without RPBE)", "signs": "agree"}, "clean": {"rev-vdW-DF2": 0.37, "r²SCAN+rVV10": 0.37, "optB88-vdW": 0.59, "RPBE": 1.21}}, "top_above_the_products_eV": {"covered": {"rev-vdW-DF2": 2.47, "r²SCAN+rVV10": 2.58, "optB88-vdW": 2.76, "RPBE": 2.69, "range": "0.29 eV, 11% of their mean size (0.29 eV without RPBE)"}, "clean": {"rev-vdW-DF2": 1.62, "r²SCAN+rVV10": 1.78, "optB88-vdW": 1.75, "RPBE": 1.6}}, "reaction_energy_eV": {"covered": {"rev-vdW-DF2": -0.62, "r²SCAN+rVV10": -0.65, "optB88-vdW": -0.58, "RPBE": -0.41, "range": "0.24 eV, 42% of their mean size (0.07 eV without RPBE)", "signs": "agree"}, "clean": {"rev-vdW-DF2": -0.4, "r²SCAN+rVV10": -0.5, "optB88-vdW": -0.46, "RPBE": -0.29}}, "rise_of_the_top_from_the_clean_face_eV": {"rev-vdW-DF2": 1.07, "r²SCAN+rVV10": 1.15, "optB88-vdW": 1.07, "RPBE": 1.32, "range": "0.25 eV, 22% of their mean size (0.08 eV without RPBE)", "signs": "agree"}, "rates": {"about": "By transition-state theory, at kT/h over the highest in free energy of the top and the two sides, with no tunnelling, diffusion or count of equivalent paths. Where two fragments meet, a constant is per site, and is to be multiplied by both coverages. The adsorbate's atoms vibrate harmonically on a rigid slab, with imaginary modes and those under 50 cm⁻¹ raised to that, which understates the entropy of what is loosely bound. They leave out the layer's own vibrations and the entropy of its arrangements.", "°C": [200, 300, 400], "forward": {"rev-vdW-DF2_zero_point_change_to_the_top_eV": -0.05, "rev-vdW-DF2_prefactor_over_the_top_at_300_°C_per_s": "9.7e+09", "log10_rate_constant_per_s": {"rev-vdW-DF2": [-9.2, -5.9, -3.6], "r²SCAN+rVV10": [-10.0, -6.5, -4.1], "optB88-vdW": [-12.6, -8.7, -6.0], "RPBE": [-13.8, -9.7, -6.8], "range": [4.6, 3.8, 3.2], "range_without_RPBE": [3.4, 2.8, 2.4]}}, "backward": {"rev-vdW-DF2_zero_point_change_to_the_top_eV": -0.04, "rev-vdW-DF2_prefactor_over_the_top_at_300_°C_per_s": "1.5e+12", "log10_rate_constant_per_s": {"rev-vdW-DF2": [-13.8, -9.2, -6.1], "r²SCAN+rVV10": [-14.9, -10.2, -6.9], "optB88-vdW": [-16.8, -11.7, -8.2], "RPBE": [-16.1, -11.2, -7.7], "range": [3.0, 2.5, 2.1], "range_without_RPBE": [3.0, 2.5, 2.1]}}, "from_the_gas": {"about": "Of an ideal gas that is trapped at every collision, and then either leaves or takes this step, on 15 sites a nm². It assumes a free way to where the path begins, which may be a ready hole in the layer, so the real chance may be orders of magnitude lower.", "collisions_per_site_and_s_at_10_Pa": [12000.0, 11000.0, 10000.0], "log10_chance_per_collision_if_the_way_in_is_free": {"rev-vdW-DF2": [-20.0, -17.3, -15.3], "r²SCAN+rVV10": [-20.8, -17.9, -15.9], "optB88-vdW": [-22.3, -19.2, -17.0], "RPBE": [-31.6, -26.9, -23.5], "range": [11.6, 9.6, 8.2], "range_without_RPBE": [2.3, 1.9, 1.7]}}}, "in_rev-vdW-DF2": {"apart": {"SiH3CH3*": "no bond to the slab", "CH3*": "C to 1 Si", "SiH3*": "Si to 1 Nb and 1 Si; H to 1 Nb"}, "along_the_path": {"before": {"eV_against_the_top_on_the_structures_mesh": -0.55, "parting_C1–Si5_Å": 1.9, "bonded": "Si to 2 Nb and 1 Si; H to 1 Nb (×2)"}, "top": {"eV_against_the_top_on_the_structures_mesh": 0.0, "parting_C1–Si5_Å": 2.16, "bonded": "C to 1 Si; Si to 2 Nb and 1 Si; H to 1 Nb (×2)"}, "after": {"eV_against_the_top_on_the_structures_mesh": -1.13, "parting_C1–Si5_Å": 3.5, "bonded": "C to 1 Si; Si to 2 Nb and 2 Si; H to 1 Nb (×2)"}}, "at_the_top": {"bonds_to_the_slab_Å": {"C1–Si(s)": [2.17], "Si5–Si(s)": [2.46], "Si5–Nb(s)": [2.53, 2.67], "H7–Nb(s)": [1.87], "H8–Nb(s)": [1.89]}, "own_bonds_Å": {"C1–H2": 1.1, "C1–H3": 1.1, "C1–H4": 1.11, "C1–Si5": 2.16, "Si5–H6": 1.49, "Si5–H7": 1.68, "Si5–H8": 1.72}, "bader_charge_e": -0.69, "bader_charges_e": {"C1": -0.78, "H2": 0.05, "H3": 0.05, "H4": 0.09, "Si5": 1.58, "H6": -0.61, "H7": -0.55, "H8": -0.51}, "work_function_eV": {"the_layer_alone": 4.75, "with_it": 4.79}, "wavenumbers_cm-1": "209i 143 178 200 229 330 381 550 596 631 676 721 728 1018 1149 1205 1346 1375 1481 1500 2121 2841 2929 3015", "to_the_nearest_spectators_Å": ["H4–I(l) 2.66", "H3–I(l) 3.14", "H7–I(l) 3.24"], "structure_Å": "C1 0.00 0.00 1.68; H2 -0.68 0.78 2.07; H3 0.81 -0.22 2.39; H4 -0.63 -0.91 1.71; Si5 1.11 1.51 0.60; H6 1.32 2.34 1.83; H7 -0.39 2.20 0.24; H8 2.49 0.48 0.62; Si(s) 0.11 -0.49 -0.43; Nb(s) -0.34 1.87 -1.61; Nb(s) 2.63 0.72 -1.25; I(l) -1.38 -3.45 1.50; I(l) 2.91 -2.47 1.78; I(l) -2.40 4.25 1.74"}}, "notes": ["SiH3CH3* is bound differently on the clean face (Si to 2 Nb and 1 Si; H to 1 Nb (×2)), so the two faces' values are of unlike states.", "In RPBE the reactant lies above the free molecule at this structure, so barriers and rates from that state mean little there."], "doubts": ["Some of these results are doubtful; see the notes after them."], "notes_on_the_results": {"doubts": ["SiH3CH3*, with the layer, moves an atom of the slab by about 0.76 Å, so it doesn't simply lie on the face as that was cut.", "In rev-vdW-DF2 1 of 6 starts of SiH3CH3* didn't stay as they were. The lowest of those became SiH2CH3* + H*, 0.17 eV above the given state, which may be short-lived.", "In rev-vdW-DF2 1 of 5 starts of SiH3* didn't stay as they were. The lowest of those became SiH2* + H*, 0.06 eV above the given state, which may be short-lived.", "The top, with the layer, moves an atom of the slab by about 0.79 Å, so it doesn't simply lie on the face as that was cut."]}, "run_times": ["a search for a fragment's layers with the learned potential PET-MAD (103 atoms): 1,825 s on 16 vCPUs (AMD EPYC).", "anneals by molecular dynamics, and relaxations with a learned potential, and not DFT (95 atoms): 102 s on one shared H100.", "relaxations with a learned potential, and not DFT (95 atoms): 1 s on one shared H100.", "rev-vdW-DF2 relaxation of a slab in our DFT code, 5 runs (95 atoms): 98 to 130 s each on 16 vCPUs (AMD EPYC).", "rev-vdW-DF2 single point on a slab in our DFT code, with a search for lower electronic states, 3 runs (95 to 103 atoms): 25 to 1,397 s each on 16 vCPUs (AMD EPYC, Intel Xeon).", "a search for a fragment's poses with the learned potential PET-MAD (95 atoms): 298 s on 16 vCPUs (Intel Xeon).", "a search for a step's saddles with the learned potential PET-MAD, 3 runs (95 to 103 atoms): 929 to 2,462 s each on 16 vCPUs (Intel Xeon).", "a search for a fragment's poses among spectators with the learned potential PET-MAD (103 atoms): 1,589 s on 16 vCPUs (Intel Xeon).", "rev-vdW-DF2 search for a saddle and its ends in our DFT code, with the learned potential PET-MAD choosing the steps, 2 runs (103 atoms): 756 to 4,284 s each on 16 vCPUs (Intel Xeon).", "r²SCAN+rVV10 single point on a slab in our DFT code, with a search for lower electronic states, 2 runs (95 to 103 atoms): 170 to 198 s each on 16 vCPUs (AMD EPYC).", "optB88-vdW single point on a slab in our DFT code, with a search for lower electronic states, 2 runs (95 to 103 atoms): 76 to 96 s each on 16 vCPUs (AMD EPYC, Intel Xeon).", "RPBE single point on a slab in our DFT code, with a search for lower electronic states, 2 runs (95 to 103 atoms): 47 to 53 s each on 16 vCPUs (AMD EPYC).", "rev-vdW-DF2 force constants of an adsorbate by finite differences in our DFT code, 2 runs (103 atoms): 358 to 494 s each on 16 vCPUs (AMD EPYC, Intel Xeon)."]}